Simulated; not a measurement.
{"formula": "Tl2CrUCl8", "space_group": "P-1", "property": "band gap", "method": {"name": "HSE06, without phonons or spin–orbit coupling", "program": "dft", "known_error": "We have no test on such magnets, and in our tests on four magnetic dioxides of actinides HSE06 missed the measured gap by 0.3 eV on average."}, "notes": ["Spin–orbit coupling, which is left out, may narrow this gap.", "In our tests on 202 insulators with thallium, it took 0.15 eV off the gap in the median, and up to 1.0.", "HSE06's band edges were sought on its k-mesh, at points where the ground state's bands lie at or near their edges, and where its own levels pointed to a narrower gap. So a place that symmetry doesn't fix is usually taken from those bands, and is only rough.", "Excitations within a partly filled d shell can absorb light far below this gap.", "Coordinates of k are in the reciprocal axes of the conventional cell.", "The remaining notes are on the crystal's structure and ground state.", "A partly filled 5f shell has several states in r²SCAN, and a calculation can end in one that is up to 0.1 eV per atom above the lowest, with another gap and another ranking of the magnetic orders. In our tests against measurement, r²SCAN bound uranium's fluorides and chlorides too strongly, by 0.06 to 0.24 eV per atom, and most at its highest valences.", "The ground state's moments on uranium are the spins alone, without the orbital moments that spin–orbit coupling brings. The real moments on uranium, and their order, may be quite different, or they may vanish.", "r²SCAN puts the filled 5f levels of uranium too high and the empty ones too low, so the real gap may be much wider than r²SCAN's, as it was by 1.5 to 2 eV in our tests of three dioxides.", "r²SCAN+U+rVV10 can choose the wrong magnetic order, or give one to a crystal that really has none."], "caution": "The crystal's structure or ground state is in some doubt; see the notes after the results.", "values": {"band_gap_eV": 2.52, "gap_type": "direct", "valence_top_at": "near k = (−0.34, 0.13, 0.07)", "conduction_bottom_at": "near k = (−0.34, 0.13, 0.07)", "least_direct_gap_eV": 2.52, "band_gap_with_spin_orbit_eV": null, "sizes_of_the_largest_moments_within_atomic_spheres_μB": {"Cr": 3.41, "U": 1.87}}, "structure": {"cell": {"a": 6.584, "b": 7.307, "c": 8.054, "alpha": 74.96, "beta": 71.6, "gamma": 75.06}, "sites": [["Tl", "2i", 0.3981, 0.3797, 0.8231], ["Cr", "1a", 0, 0, 0], ["U", "1b", 0, 0, 0.5], ["Cl", "2i", 0.1472, 0.6685, 0.0614], ["Cl", "2i", 0.1821, 0.6391, 0.5229], ["Cl", "2i", 0.2476, 0.0379, 0.6964], ["Cl", "2i", 0.275, 0.076, 0.1866]], "relaxed_in": "r²SCAN+U+rVV10 (U = 1 eV on Cr)", "starting_structure": "a calculated one from the Alexandria database"}, "ground_state": {"method": "r²SCAN+U+rVV10", "program": "dft", "energy_above_hull_meV_per_atom": 58, "band_gap_eV": 0.81, "band_gap_with_spin_orbit_eV": 0.83, "magnetic_order": "ferromagnetic", "kind_of_order_is_decided_in_this_method": false}, "notes_on_the_results": {"notes": ["Both edges belong to the majority spin.", "The conduction bands are as low at the zone-boundary point k = (0.5, 0, 0), to within 0.01 eV.", "HSE06 with spin–orbit coupling isn't set up here for magnets. The change that the coupling makes in r²SCAN+U+rVV10 would leave a gap of 2.54 eV, but what it does to this partly filled shell there needn't hold in HSE06.", "The remaining notes are on the crystal's structure and ground state.", "The magnetic order is undecided, since the lowest states are too close to rank with confidence."]}, "run_times": {"this_property": ["HSE06 single point with band energies, 2 runs (12 atoms, 36 k-points, bands at 9 k-points, spin-polarised): 21 to 30 min each on 16 vCPUs (Intel Xeon).", "PBEsol+U single point, 2 runs (12 atoms, 8 k-points, spin-polarised): 25 s to 1.9 min each on 4 vCPUs (Intel Xeon).", "PBEsol+U search for the lowest filling of the orbitals (12 atoms, 8 k-points, spin-polarised, light settings): 2.9 min on 4 vCPUs (Intel Xeon).", "Together these used 14 vCPU-hours."]}}